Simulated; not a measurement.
{"formula": "U2Ni3PtSi4", "space_group": "P-4m2", "property": "Bader charges", "method": {"name": "r²SCAN, with Bader's analysis of the density", "program": "our DFT code", "known_error": "In our tests on over 100 crystals, our DFT code's and VASP's mean charges of an element differed by 0.01 e in the median, and by about 0.3 e at most, in perchlorates, where our DFT code's match a calculation with all the electrons."}, "notes": ["Sites are numbered by element in the order of the structure's list, and are given only where an element's atoms differ by 0.05 e or more.", "A Bader charge is not an oxidation state: in a salt it's usually smaller, and in an alloy it also counts how the atoms share the space.", "Our own script averages the atoms' charges, and gives any maximum of the density on a bond between two like atoms of a non-metal or metalloid to those atoms.", "Electrons between the atoms, as in an electride, count as an atom's unless the density has a maximum there.", "The values leave out spin–orbit coupling.", "The remaining notes are on the crystal's structure and ground state.", "A partly filled 5f shell has several states in r²SCAN, and a calculation can end in one that is up to 0.1 eV per atom above the lowest, with another gap and another ranking of the magnetic orders. In our tests, r²SCAN's volumes for metals with moments on uranium ran from 4% too small to 7% too large.", "DFT can miss strong correlation in the 5f bands of uranium, so the real states at the Fermi level may be quite different.", "r²SCAN can give a metal moments that are too large, or that the real one lacks, and can choose the wrong order."], "caution": "The crystal's structure or ground state is in some doubt; see the notes after the results.", "values": {"mean_charges_e": {"U": 1.61, "Ni": -0.72, "Pt": -1.71, "Si": 0.16}, "charges_of_unlike_sites_e": {"Ni1": -0.32, "Ni2": -0.92, "Si1": 0.06, "Si2": 0.06, "Si3": 0.27}, "mean_basin_volumes_Å3": {"U": 19.4, "Ni": 13.6, "Pt": 21.3, "Si": 13.4}}, "structure": {"cell": {"a": 4.059, "c": 9.382}, "sites": [["U", "2g", 0, 0.5, 0.2574], ["Ni", "1a", 0, 0, 0], ["Ni", "2g", 0, 0.5, 0.6174], ["Pt", "1b", 0.5, 0.5, 0], ["Si", "1c", 0.5, 0.5, 0.5], ["Si", "1d", 0, 0, 0.5], ["Si", "2g", 0, 0.5, 0.8595]], "relaxed_in": "r²SCAN", "starting_structure": "a calculated one from the Alexandria database"}, "ground_state": {"method": "r²SCAN", "program": "our DFT code", "energy_above_hull_meV_per_atom": 2, "magnetic_order": "antiferromagnetic"}, "notes_on_the_results": {"notes": ["The remaining notes are on the crystal's structure and ground state.", "The ground state's moments on uranium are the spins alone, without the orbital moments that spin–orbit coupling brings. The real moments on uranium, and their order, may be quite different, and in many such metals they vanish.", "In its magnetic order, a distortion strains the crystal by up to 0.2%, which is averaged out in the structure that is given."]}, "run_times": {"this_property": ["Our DFT code, r²SCAN single point with Bader charges (20 atoms, 294 k-points, spin-polarised): 2.4 min on 16 vCPUs (AMD EPYC)."]}}